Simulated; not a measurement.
{"material": "amorphous Si₅₇Y₂₇Zr₁₆ oxide", "nominal_atomic_percent": {"O": 65.1, "Si": 19.9, "Y": 9.42, "Zr": 5.58}, "how_its_cells_were_made": "The learned potential PET-MAD-S 1.6 cooled 6 melts of about 101 atoms (starting temperature 3600 to 4500 K) at 78 to 98 K/ps, with its pressure corrected to DFT's, to 45% of their starting temperature, and then to 300 K in a few ps. VASP, in r²SCAN+rVV10 without spin, then relaxed each glass's atoms and volume at 0 K. Springs kept the hot anions from pairing. So fast a quench leaves more disorder than a real glass has, and the composition may really crystallise or unmix.", "cells": 6, "density": {"method": "The volume that VASP's r²SCAN+rVV10 gave after the learned potential's quench.", "known_error": "It was 4% from the measured density (root mean square) in 45 oxide glasses and dense films.", "g_per_cm3": 3.65}, "thermal_conductivity": {"method": "Calculated by the harmonic theory of Allen and Feldman, in r²SCAN+rVV10 without spin, by our plane-wave PAW DFT code. That relaxed each cell's atoms again at its volume, to 0.003 eV/Å, and found its force constants by perturbation theory, at 500 eV and Γ. They were interpolated to 4×4×4 wavevectors, with the long-ranged forces of the Born charges. A mode's diffusivity sums its couplings to the others by the heat flux, and we gave that sum's delta function a Gaussian's standard deviation of 1.3 meV, which is four spacings of the lower half of the modes. The modes have Bose–Einstein statistics, and the structure is frozen at every temperature. Anharmonicity, the long free paths of sound waves, any electrons' heat and a film's interfaces are left out.", "known_error": "It usually reads low, and it failed its check on films. For about 55 bulk oxide glasses at room temperature, it gave a median 0.8 of the measured value, and 0.65 to 1.1 for eight in ten. About a quarter of those were measured as diffusivities, which we multiplied by our own heat capacities. For 19 oxide and nitride films the median was 0.8 too, but that range was 0.5 to 1.6, and it predicted the changes between one laboratory's films no better than assuming none. In–Zn and In–Ga–Zn oxides read 0.45 to 0.75, and no oxide of Hf or Zr could be checked. Other temperatures are nearly unchecked, and the cold values can be much lower still, as Si₃N₄'s was at 100 K.", "numerical_tests": "In tests on three to fourteen oxide cells each, other k-points, a higher cutoff or HSE06 moved the value at 300 K by under 2%. Twice the atoms moved Al₂O₃'s by 2%, and SiO₂'s by −1 ± 8%. VASP's force constants, with our own sum, agreed within 3% in two cells.", "at_300_k_w_per_m_k": 0.729, "its_standard_error_over_the_cells": 0.01, "by_cell_at_300_k_w_per_m_k": {"1": 0.762, "2": 0.7, "3": 0.738, "4": 0.742, "5": 0.693, "6": 0.742}, "thermal_diffusivity_at_300_k_mm2_per_s": 0.355, "by_temperature_w_per_m_k": {"100 K": 0.393, "150 K": 0.526, "200 K": 0.617, "250 K": 0.681, "300 K": 0.729, "400 K": 0.794, "500 K": 0.835, "600 K": 0.861}}, "minimum_thermal_conductivity": {"method": "Cahill and Pohl's formula, for comparison, with the speeds of sound from Voigt's averages of VASP's r²SCAN+rVV10 elastic constants. For those a learned potential proposed how the ions follow a strain.", "known_error": "For about 75 oxides and nitrides, the value at 300 K was a median 1.0 times the measured one, and 0.7 to 1.6 for eight in ten. Such cells' Young's moduli average about a fifth under the measured ones, so the speeds are probably a tenth low.", "longitudinal_and_transverse_speeds_km_per_s": [5.47, 3.06], "at_300_k_w_per_m_k": 1.0, "at_high_temperature_w_per_m_k": 1.1}, "thermodynamics": {"method": "Our harmonic sums over the same r²SCAN+rVV10 modes of our DFT code, at constant volume.", "known_error": "They weren't checked against measurements. They leave out anharmonicity, expansion, the glass transition and the configurational entropy.", "heat_capacity_j_per_g_k": {"100 K": 0.22, "150 K": 0.338, "200 K": 0.431, "250 K": 0.504, "300 K": 0.563, "400 K": 0.648, "500 K": 0.702, "600 K": 0.738}, "vibrational_entropy_at_300_k_j_per_k_and_mole_of_atoms": 16.8, "zero_point_energy_mev_per_atom": 87.4}, "vibrations": {"method": "Our sums over the same harmonic r²SCAN+rVV10 modes and Allen–Feldman diffusivities of our DFT code, with the cells pooled. A participation ratio is 1 where all atoms share a mode's energy equally.", "known_error": "They weren't checked against measurements. In four cells of various glasses, VASP's wavenumbers agreed within about 5 cm⁻¹ (root mean square). So small a cell describes the lowest band poorly, and overstates a localised mode's participation ratio.", "columns": ["per cent of the modes", "their mean diffusivity in mm²/s", "per cent of the conductivity at 300 K", "their mean participation ratio at Γ", "per cent of the infrared intensity at Γ, by the Born charges of every cell"], "by_wavenumber_per_cm": {"0 to 100": [6.8, 0.738, 20.9, 0.3, 0.5], "100 to 200": [15.8, 0.489, 31.3, 0.37, 3.5], "200 to 300": [15.1, 0.331, 18.8, 0.42, 7.2], "300 to 400": [12.9, 0.245, 10.7, 0.39, 9.1], "400 to 500": [12.0, 0.244, 8.5, 0.38, 12.0], "500 to 600": [8.9, 0.236, 5.2, 0.32, 8.1], "600 to 700": [4.7, 0.134, 1.3, 0.2, 4.4], "700 to 800": [3.8, 0.092, 0.6, 0.15, 4.1], "800 to 900": [4.5, 0.09, 0.5, 0.1, 10.7], "900 to 1000": [6.7, 0.179, 1.1, 0.16, 20.5], "1000 to 1100": [6.1, 0.22, 1.0, 0.15, 13.3], "1100 to 1200": [2.6, 0.216, 0.3, 0.07, 6.3], "1200 to 1300": [0.1, 0.191, 0.0, 0.02, 0.2], "1300 to 1400": [0.1, 0.016, 0.0, 0.02, 0.2]}}, "dielectric_response": {"method": "Perturbation theory in r²SCAN+rVV10 by our DFT code, on a shifted 2×2×2 mesh, with the ions' part from the harmonic modes at Γ. One soft mode can dominate that part in a cell, so these are medians over every cell.", "known_error": "These weren't themselves checked against measurements. In 356 oxide cells both constants were a median 2% above those of a method in VASP, whose static constant erred by about 25% against measured oxides. That one was 1.6 to 1.8 times too high for five of nine films with much La or Zr, and only 0.4 to 0.6 of the four highest measured constants, those of Nb₂O₅, SrTa₂O₆, LaLuO₃ and a bismuth borate.", "electronic_dielectric_constant": 2.99, "static_dielectric_constant": 9.57, "mean_born_charges_e": {"O": -1.95, "Si": 3.32, "Y": 3.7, "Zr": 4.67}}, "run_times": ["r²SCAN+rVV10 relaxation, perturbation theory with a field and Allen–Feldman sums in our DFT code, 6 runs (98 to 103 atoms): 460 to 605 s each on 16 vCPUs (AMD EPYC, Intel Xeon)."]}